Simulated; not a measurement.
{"formula": "CaCuSF", "space_group": "P4/nmm", "property": "relaxed structure and formation energy", "method": {"name": "r²SCAN", "program": "dft", "known_error": "On compounds other than oxides and halides in our tests, it missed measured formation enthalpies by 0.06 eV per atom and volumes by 1.6% on average. Its competing phases and elements may have used any of our builds. Put on one zero, their energies agreed within 0.13 meV per atom in nine of ten, but about one magnetic run in fifty ended in another state."}, "notes": ["A learned potential took the relaxation's first steps, and DFT finished it. No distortion of lower symmetry was looked for, except any that an order of spins or orbitals brings, so the crystal may be unstable against one.", "The hull is built from a list of measured and predicted phases of these elements, in the same method. Most of those were relaxed by a learned potential and then loosely by DFT, which in a few left the potential's cell as it was.", "In our tests the cohesive energies of 22 transition metals missed by 0.4 eV per atom on average, and a compound carries its elements' errors in proportion.", "The formation energy is relative to fcc Ca, fcc Cu, orthorhombic S₈ and F₂ molecules.", "Our list of phases has no other structure of this formula, so none was compared.", "r²SCAN puts Cu's and Ag's filled d levels too high, so such a compound's gap is typically 0.6 to 1.1 eV too narrow, and can close."], "values": {"formation_energy_eV_per_atom": -2.287, "energy_above_hull_meV_per_atom": 3, "cohesive_energy_eV_per_atom": 4.74, "band_gap_eV": 2.09, "gap_is_direct": true, "least_direct_gap_eV": 2.09, "density_g_per_cm3": 4.28, "volume_Å3_per_atom": 15.0, "magnetic_order": "none", "dimensions_of_bonding": 3, "is_polar": false, "nearest_neighbours_Å": {"Ca–F": 2.32, "Cu–S": 2.4}, "neighbours": {"Ca": "4 F at 2.32 Å and 4 S at 3.01 Å", "Cu": "4 S at 2.40 Å and 4 Cu at 2.68 Å [CuS₄ tetrahedron, angles 104 to 112°]", "S": "4 Cu at 2.40 Å and 4 Ca at 3.01 Å", "F": "4 Ca at 2.32 Å"}, "shortest_distances_of_other_pairs_Å": {"Ca–Cu": 3.42, "Ca–Ca": 3.78}, "lowest_mixture_of_other_formulas": [{"formula": "CaF2", "space_group": "Fm-3m", "share_of_atoms": 0.375, "formation_energy_eV_per_atom": -4.245, "structure_is_from": "the Materials Project"}, {"formula": "Cu3S2", "space_group": "P-42_1m", "share_of_atoms": 0.312, "formation_energy_eV_per_atom": -0.267, "structure_is_by_analogy": true}, {"formula": "CaS", "space_group": "Fm-3m", "share_of_atoms": 0.25, "formation_energy_eV_per_atom": -2.461, "structure_is_from": "the Materials Project"}, {"formula": "Cu", "share_of_atoms": 0.062}], "energy_above_that_mixture_meV_per_atom": 3}, "structure": {"origin_choice": 2, "cell": {"a": 3.784, "c": 8.382}, "sites": [["Ca", "2c", 0.25, 0.25, 0.3402], ["Cu", "2a", 0.75, 0.25, 0], ["S", "2c", 0.25, 0.25, 0.8247], ["F", "2b", 0.75, 0.25, 0.5]], "relaxed_in": "r²SCAN", "before_relaxation": {"source": "a calculated one, made by putting other elements into a structure from the Materials Project or the Crystallography Open Database and relaxing it with the learned potential PET-OMat", "space_group": "P4/nmm", "origin_choice": 2, "cell": {"a": 3.821, "c": 8.404}, "sites": [["Ca", "2c", 0.25, 0.25, 0.3377], ["Cu", "2a", 0.75, 0.25, 0], ["S", "2c", 0.25, 0.25, 0.8254], ["F", "2b", 0.75, 0.25, 0.5]]}}, "notes_on_the_results": {"notes": ["Through its 4 S and 4 F, Ca shares faces with 4 Ca, edges with 4 Ca and 4 Cu, and corners with 4 Ca and 8 Cu. Through its 4 S, Cu shares edges with 4 Ca and 4 Cu, and corners with 8 Ca and 4 Cu (Cu–S–Cu 104°).", "No moments survive from a start with parallel spins.", "The band gap is direct, at Γ."]}, "run_times": {"relaxation_and_ground_state": ["r²SCAN single point, 2 runs (8 atoms): 9 s (72 k-points, spin-polarised) and 10 s (294 k-points) on 4 vCPUs (AMD EPYC).", "r²SCAN relaxation (8 atoms, 72 k-points, 6 steps): 11 s on 4 vCPUs (AMD EPYC).", "r²SCAN single point with band energies, 6 runs (8 atoms, 72 k-points): from 7 s to 16 s (both of those: bands at 6 k-points) on 4 vCPUs (AMD EPYC), summing to 69 s.", "Together these used 6.6 vCPU-minutes."]}}